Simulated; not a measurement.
{"formula": "ZrBr2Cl2", "space_group": "P2/c", "property": "spin–orbit splittings at the band edges", "method": {"name": "r²SCAN with spin–orbit coupling", "program": "dft", "known_error": "In our tests on 11 semiconductors with no atom heavier than tellurium, r²SCAN's split-off energies were typically 5% under the measured ones (in Carrier and Wei, arXiv:cond-mat/0403409), while its gaps are usually too narrow, and its spin splittings have had only one test against measurement (Sakano et al., arXiv:1205.3005)."}, "notes": ["The bands, and so the gap, were made self-consistent with spin–orbit coupling, with no atom moved.", "The crystal has an inversion, which with time reversal keeps every level twofold, so no band's spins are split.", "Coordinates of k are in the reciprocal axes of the conventional cell.", "The remaining notes are on the crystal's structure and ground state.", "The gap of a halide in r²SCAN+rVV10 is typically 25 to 35% too narrow, by our tests."], "structure": {"cell": {"a": 6.574, "b": 7.399, "c": 6.5, "beta": 109.8}, "sites": [["Zr", "2e", 0, 0.1723, 0.25], ["Br", "4g", 0.2384, 0.1186, 0.9983], ["Cl", "4g", 0.2497, 0.3712, 0.4796]], "relaxed_in": "r²SCAN+rVV10", "starting_structure": "a calculated one from the Open Quantum Materials Database"}, "values": {"r²SCAN_gap_without_the_coupling_eV": 3.32, "r²SCAN_gap_with_the_coupling_eV": 3.26, "valence_top_at": "Γ", "conduction_bottom_at": "near k = (0.38, 0, −0.5)", "valence_spin_splitting_meV": 0, "valence_spin_splitting_coefficient_α_eV_Å": 0, "conduction_spin_splitting_meV": 0, "conduction_spin_splitting_coefficient_α_eV_Å": 0}, "ground_state": {"method": "r²SCAN+rVV10", "program": "dft", "energy_above_hull_meV_per_atom": 8, "magnetic_order": "none"}, "notes_on_the_results": {"notes": ["Without the coupling, neither edge is a threefold level that lies clear of the other bands, so no split-off energy is given.", "The remaining notes are on the crystal's structure and ground state.", "The crystal lies 8 meV per atom above another structure of this formula, one from OQMD in space group P2/c too but with its atoms arranged differently."]}, "run_times": {"this_property": ["r²SCAN single point, 2 runs (10 atoms): 12 s (36 k-points) and 26 s (128 k-points) on 4 vCPUs (Intel Xeon).", "r²SCAN single point with band energies (10 atoms, 36 k-points, bands at 86 k-points): 13 s on 16 vCPUs (Intel Xeon).", "r²SCAN single point with band energies, 2 runs (10 atoms, 36 k-points): 8 s (bands at 15 k-points) and 9 s (bands at 25 k-points) on 4 vCPUs (Intel Xeon).", "r²SCAN+SOC single point with band energies (10 atoms, 36 k-points, with a search for the band edges over many further k-points): 15 s on 16 vCPUs (Intel Xeon).", "Together these used 11 vCPU-minutes."]}}